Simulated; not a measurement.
{"formula": "Cs2TeS3", "space_group": "P2_1/c", "property": "Bader charges", "method": {"name": "r²SCAN+rVV10, with Bader's analysis of the density", "program": "our DFT code", "known_error": "In our tests on over 100 crystals, our DFT code's and VASP's mean charges of an element differed by 0.01 e in the median, and by about 0.3 e at most, in perchlorates, where our DFT code's match a calculation with all the electrons."}, "notes": ["A Bader charge is not an oxidation state: in a salt it's usually smaller, and in an alloy it also counts how the atoms share the space.", "Our own script averages the atoms' charges, and gives any maximum of the density on a bond between two like atoms of a non-metal or metalloid to those atoms.", "The values leave out spin–orbit coupling.", "The remaining notes are on the crystal's structure and ground state.", "The gap in r²SCAN+rVV10 is typically 20 to 30% too narrow, by our tests."], "values": {"mean_charges_e": {"Cs": 0.82, "Te": 1.12, "S": -0.92}, "mean_basin_volumes_Å3": {"Cs": 38.2, "Te": 30.1, "S": 36.8}}, "structure": {"cell": {"a": 9.943, "b": 12.606, "c": 16.916, "beta": 124.8}, "sites": [["Cs", "4e", 0.1132, 0.1463, 0.0907], ["Cs", "4e", 0.1783, 0.1338, 0.8546], ["Cs", "4e", 0.1952, 0.587, 0.128], ["Cs", "4e", 0.3786, 0.7255, 0.417], ["Te", "4e", 0.2128, 0.03, 0.3873], ["Te", "4e", 0.4594, 0.6137, 0.7041], ["S", "4e", -0.0014, 0.6173, 0.2507], ["S", "4e", 0.073, 0.6172, 0.8933], ["S", "4e", 0.2012, 0.6379, 0.6758], ["S", "4e", 0.2552, 0.1391, 0.5128], ["S", "4e", 0.408, 0.5108, 0.5733], ["S", "4e", 0.4606, 0.2228, 0.3232]], "relaxed_in": "r²SCAN+rVV10", "starting_structure": "a calculated one from the Materials Project"}, "ground_state": {"method": "r²SCAN+rVV10", "program": "our DFT code", "energy_above_hull_meV_per_atom": 0, "magnetic_order": "none"}, "run_times": {"this_property": ["Our DFT code, r²SCAN+rVV10 single point with Bader charges (48 atoms, 24 k-points): 80 s on 16 vCPUs (AMD EPYC)."]}}